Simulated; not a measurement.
{"formula": "CaMoSbO6", "space_group": "C2/c", "property": "electronic permittivity and Born charges", "method": {"name": "HSE06 perturbation theory, with the ions held, on the structure from r²SCAN+U (U = 2.7 eV on Mo), in its magnetic order", "program": "dft", "known_error": "In our tests of HSE06 on 15 magnetic insulators, beside four in which it gave no value or didn't finish, the electronic permittivity was typically 6% from the measured one, and no crystal's mean error was much over 10%, except in two compounds of Eu, whose values were 20 and 51% too high, but no tested crystal had a moment on a 4d or 5d metal."}, "notes": ["The indices and the reflectance, at normal incidence, hold well below the gap and above the vibrations, and the polarisability is by Clausius and Mossotti's relation. A single permittivity is a mean over directions, and the single index and the reflectance follow from the mean electronic permittivity. The principal indices are listed lowest first, and the birefringence is their spread.", "Tensors have x along a and y in the plane of a and b, and a Born tensor is that of the atom at its site's listed position, with a row for each direction of the field. An element's sites are numbered in the structure's order.", "The structure's stability wasn't tested in HSE06.", "The values leave out spin–orbit coupling.", "The remaining notes are on the crystal's structure and ground state.", "The gap in r²SCAN+U may be too narrow, but a U on Mo or W can also open a gap in a crystal that is really a metal.", "r²SCAN+U can choose the wrong magnetic order, or give one to a crystal that really has none.", "A U can give moments to a compound with one d electron that really has none, as it does the metal SrVO₃, and VO₂, whose ions really pair.", "With a U, an order of the d orbitals can distort a crystal far more than it really does."], "caution": "Some of these results are doubtful; see the notes after them.", "structure": {"cell": {"a": 5.164, "b": 9.353, "c": 9.93, "beta": 91.25}, "sites": [["Ca", "4a", 0, 0, 0], ["Mo", "4e", 0, 0.3372, 0.25], ["Sb", "4e", 0, 0.6599, 0.25], ["O", "8f", 0.1274, 0.4955, 0.1408], ["O", "8f", 0.1843, 0.1799, 0.141], ["O", "8f", 0.1903, 0.1902, 0.6434]], "relaxed_in": "r²SCAN+U (U = 2.7 eV on Mo)", "starting_structure": "a calculated one from the Alexandria database"}, "values": {"electronic_permittivity": 4.03, "refractive_index": 2.01, "principal_refractive_indices": [1.749, 2.089, 2.163], "birefringence": 0.415, "reflectance_below_the_gap": 0.112, "electronic_polarisability_Å3_per_formula_unit": 14.4, "electronic_permittivity_tensor": [[4.35, 0, 0.12], [0, 4.68, 0], [0.12, 0, 3.07]], "born_charges_e": [{"site": "Ca", "mean": 2.7, "tensor": [[2.56, -0.14, 0.1], [0.26, 2.45, 0.03], [-0.01, 0.06, 3.1]]}, {"site": "Mo", "mean": 5.57, "tensor": [[6.61, 0, 0.73], [0, 6.37, 0], [0.46, 0, 3.73]]}, {"site": "Sb", "mean": 4.58, "tensor": [[5.59, 0, -0.33], [0, 5.8, 0], [0.21, 0, 2.34]]}, {"site": "O1", "mean": -2.06, "tensor": [[-1.69, -0.42, 0.47], [-0.33, -2.97, 0.58], [0.49, 0.41, -1.53]]}, {"site": "O2", "mean": -2.11, "tensor": [[-2.33, 0.68, 0.11], [0.95, -2.51, -0.61], [-0.1, -0.66, -1.49]]}, {"site": "O3", "mean": -2.26, "tensor": [[-3.36, 0.75, -0.83], [0.73, -1.83, -0.08], [-0.72, -0.22, -1.57]]}]}, "ground_state": {"method": "r²SCAN+U", "program": "dft", "energy_above_hull_meV_per_atom": 101, "magnetic_order": "antiferromagnetic"}, "notes_on_the_results": {"notes": ["Where the gap without exact exchange is narrow or closed, as it is here, HSE06's electronic permittivity can be far off.", "The remaining notes are on the crystal's structure and ground state.", "The crystal's relaxation began in space group P-31c with 18 atoms in the primitive cell, and didn't keep that symmetry."]}, "run_times": {"this_property": ["HSE06 single point (36 atoms, 20 k-points, spin-polarised): 22 min on 16 vCPUs (Intel Xeon).", "HSE06 DFPT permittivity and Born charges with their ground state (36 atoms, 20 k-points, further k-points of its own for the field's response, spin-polarised): 25 min on 32 vCPUs (Intel Xeon).", "Together these used 19 vCPU-hours."]}}